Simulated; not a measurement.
{"material": "amorphous SiO₂/largely crystalline HfO₂ with an oxide layer of 75% Sn and 25% Sc", "family": "dipole layers between amorphous silica and largely crystalline hafnia", "design": {"dopant": "Sc", "codopant": "Sn", "share": 75}, "added_cations_1e14_per_cm2": {"Sc": 1.81, "Sn": 5.44}, "method": "Learned potentials made this structure. NEP89 quenched the two films, and PET-MAD relaxed them, and then, with every mass set to 25 u, melted the middle of the stack at 5000 K, held it at 3200 K for 4.5 ps, cooled it to 1400 K in 9 ps and then to 100 K, and relaxed it. r²SCAN at 500 eV (PAW, Γ point, dipole correction) then relaxed it for up to 12 steps, towards 0.12 eV/Å. Atoms tagged 0 stayed where the potentials put them, and those tagged 2 moved as one body. The undoped stacks' and crystalline oxides' values were calculated beforehand in the DFT code, with the same PAW files. A threshold shift is the vacuum step of a blank, which is the same stack with a layer of HfO₂, less this stack's.", "check_against_measurements": "This method missed its check: for six elements, differences between mean shifts were 0.32 V off, where 0.25 was allowed and predicting no change gives 0.44. That supports a large change's direction, and not its size. The other quantities are unchecked. Measured with Sc alone, in other stacks: −0.05 V for a whole film of its oxide, with fixed charge taken out (Adachi et al., ECS Transactions 11(4), 157, 2007). No measured shift was compared for Sn.", "limits": "There is no silicon channel, gate metal or fixed charge, and the layer was put at the interface by hand. The potentials have no explicit long-range electrostatics. PET-MAD's energies favour large dipoles more than r²SCAN's do, so it probably exaggerates differences between layers. The slab's free faces can set its gap. The melt's height is fixed by an assumed volume for each oxide, which the added thickness mostly repeats.", "note": "This is one small glass. Its step scatters from glass to glass by 0.6 to 1.2 V, depending on the layer, so only the mean of many is a prediction. A state's shares are as the DFT code divides it among the atoms, and another division would give other shares.", "zero_of_the_shifts": "The blank only adds HfO₂ to HfO₂, which should shift nothing, yet its vacuum step lies 0.26 ± 0.05 V from that of the stack with no layer, for an unknown cause. So the zero of these shifts is unsure by about that much, and those from the blank were mostly more negative than the measured ones. This layer's mean shift is negative from the blank and positive from the stack with no layer, so the calculation doesn't show which way it moves a threshold.", "threshold_shift_of_all_cells_V": {"mean": -0.063, "standard_error": 0.071, "cells": 120, "mean_from_the_stack_with_no_layer": 0.221}, "r2SCAN": {"vacuum_step_hafnia_less_silica_eV": -0.476, "slab_gap_eV": 2.072, "highest_filled_state_shares": {"O": 0.95, "Si": 0.0, "Hf": 0.05, "Sc": 0.0, "Sn": 0.0}, "lowest_empty_state_shares": {"O": 0.57, "Si": 0.07, "Hf": 0.01, "Sc": 0.0, "Sn": 0.35}, "threshold_shift_V": -1.141, "largest_force_left_eV_per_angstrom": 0.052, "dopants": {"Sc": {"effective_coordination_number": 5.1, "oxygen_bond_angstrom": 2.063, "share_of_its_oxygens_on_Si": 0.27, "share_of_its_oxygens_on_Hf": 0.73}, "Sn": {"effective_coordination_number": 4.71, "oxygen_bond_angstrom": 2.003, "share_of_its_oxygens_on_Si": 0.54, "share_of_its_oxygens_on_Hf": 0.5}}, "Si_O_Si_bridges": 38, "oxygens_on_one_Si": 20, "O_O_bonds": 0}, "structure_from_the_learned_potentials": {"cell_angstrom": [10.5, 10.5, 29.0], "elements": "O O O O Si O Si O O O O O Si O O Si Si Si O Si Si O O O Si O Si O O Si O O O Si O O O O O Si Si O O Si O O O O O Si Si O O O O O O Si Si O Si O O O Si Si O O Si O O Si O O Hf Hf O O O O O O O O O Hf Hf O Hf O Hf Hf Hf Hf O O Hf O Hf O O O O O O O O Hf Hf O Hf Hf Hf O O O Hf O O O O O O Hf O Hf O O O O O O Hf Hf O O O Hf O O O O Hf Hf Sc O O Sn O O O Sc O Sn Sn Sn O O O O O Sn O O O O Sn", "tags": "10110000110111101011100100001110110111110001000101110100000011100101001011211212112221121211122221221211121222221122222121121111121221211112221211111111111111111111111", "positions_angstrom": [[10.03, 1.045, 16.077], [8.443, 6.073, 7.697], [7.831, 1.353, 19.162], [5.57, 10.323, 11.867], [9.724, 2.888, 8.178], [2.887, 0.908, 7.882], [4.263, 3.494, 6.85], [10.034, 6.24, 5.687], [0.874, 9.24, 9.958], [4.196, 9.038, 16.464], [4.219, 4.968, 6.184], [9.876, 6.514, 10.137], [3.518, 1.806, 9.124], [4.769, 5.706, 10.226], [8.388, 4.737, 13.692], [7.697, 0.242, 5.708], [9.612, 4.049, 12.864], [8.454, 5.959, 6.064], [7.407, 1.44, 11.042], [0.602, 6.308, 11.171], [6.282, 5.83, 10.875], [3.634, 6.554, 8.045], [2.22, 6.694, 5.881], [10.099, 0.968, 11.652], [1.938, 1.7, 6.796], [7.77, 4.581, 5.473], [6.352, 8.117, 5.967], [4.83, 7.526, 5.823], [6.514, 7.41, 11.164], [6.132, 0.583, 10.558], [7.521, 5.292, 9.933], [3.028, 2.708, 6.094], [8.91, 8.835, 8.901], [8.934, 5.566, 9.156], [8.655, 2.882, 6.991], [9.293, 1.855, 9.337], [3.701, 8.162, 10.075], [1.197, 7.42, 14.809], [2.314, 1.828, 10.217], [8.954, 1.891, 10.91], [7.491, 9.409, 8.351], [9.236, 10.458, 5.264], [0.541, 7.594, 7.782], [0.253, 8.232, 13.76], [6.641, 9.567, 5.235], [3.904, 3.24, 8.443], [10.012, 4.357, 8.813], [6.609, 9.872, 9.602], [6.643, 8.289, 7.55], [3.515, 6.599, 9.66], [6.779, 5.138, 13.812], [2.862, 10.471, 12.255], [7.672, 0.173, 7.342], [9.199, 8.003, 14.001], [0.144, 10.117, 7.549], [0.609, 8.67, 5.38], [5.844, 3.1, 6.679], [0.024, 8.908, 8.63], [0.727, 7.261, 6.181], [7.322, 1.73, 5.156], [9.186, 9.031, 18.691], [0.267, 5.1, 12.243], [2.076, 6.128, 10.437], [1.306, 0.767, 5.624], [0.179, 10.134, 5.919], [3.568, 0.787, 13.501], [0.671, 2.4, 7.597], [2.359, 2.196, 19.439], [3.73, 6.478, 6.448], [7.495, 7.1, 5.421], [4.924, 1.316, 9.779], [7.357, 3.101, 6.062], [7.151, 1.368, 16.343], [4.506, 1.955, 16.256], [7.487, 7.088, 23.416], [0.933, 3.596, 19.765], [10.324, 5.339, 20.133], [8.635, 1.839, 23.844], [10.051, 10.454, 18.578], [8.961, 3.59, 22.031], [5.323, 0.12, 18.102], [2.708, 7.09, 17.995], [3.385, 5.335, 23.842], [0.988, 3.586, 21.838], [0.948, 8.838, 23.797], [1.284, 0.282, 19.647], [8.932, 1.794, 17.578], [8.636, 8.837, 23.844], [3.626, 3.538, 14.613], [6.236, 3.591, 21.832], [2.578, 6.223, 13.468], [4.043, 1.851, 18.41], [3.791, 8.851, 18.42], [7.488, 3.589, 23.418], [3.391, 8.842, 23.841], [6.195, 8.84, 23.786], [4.827, 8.841, 22.311], [10.29, 3.353, 18.12], [10.079, 8.839, 22.322], [3.39, 1.839, 23.84], [5.825, 4.157, 14.775], [3.707, 3.589, 22.023], [6.639, 9.01, 15.454], [6.586, 6.65, 14.421], [5.078, 8.876, 20.114], [3.711, 7.089, 22.031], [8.514, 5.916, 16.29], [4.826, 1.841, 22.311], [7.49, 0.088, 23.418], [0.946, 1.84, 23.799], [10.078, 1.84, 22.323], [2.24, 3.587, 23.421], [6.459, 0.19, 19.79], [3.576, 6.5, 15.231], [8.96, 7.092, 22.026], [6.19, 5.34, 23.788], [2.24, 7.089, 23.422], [6.237, 7.087, 21.83], [0.989, 7.092, 21.837], [1.766, 4.75, 14.718], [3.71, 0.092, 22.024], [0.412, 6.179, 17.716], [7.868, 6.042, 19.178], [2.245, 0.088, 23.423], [10.086, 8.254, 19.816], [6.398, 7.118, 19.747], [4.478, 10.198, 14.295], [2.755, 0.15, 18.204], [3.077, 4.431, 16.908], [0.943, 5.343, 23.79], [7.664, 9.009, 19.376], [8.633, 5.342, 23.841], [4.824, 5.338, 22.313], [4.078, 5.356, 18.517], [6.194, 1.842, 23.785], [5.086, 5.594, 20.234], [2.388, 5.146, 19.666], [9.111, 5.157, 17.991], [2.129, 8.819, 19.786], [8.963, 0.089, 22.032], [0.989, 0.088, 21.842], [6.238, 0.088, 21.831], [1.205, 6.924, 19.59], [10.074, 5.342, 22.317], [4.865, 7.978, 14.89], [4.383, 2.152, 13.33], [2.314, 1.552, 14.382], [1.368, 0.302, 11.029], [9.029, 8.522, 17.183], [10.301, 2.911, 13.747], [7.98, 3.576, 17.354], [6.254, 3.196, 16.538], [6.29, 5.017, 12.267], [4.945, 8.53, 11.523], [5.545, 0.131, 16.039], [1.878, 5.996, 16.351], [0.575, 9.823, 13.58], [5.233, 7.049, 18.113], [5.129, 3.622, 18.191], [4.001, 7.693, 13.015], [0.864, 7.511, 12.312], [0.361, 1.149, 14.389], [4.968, 1.586, 20.159], [3.631, 4.689, 13.03], [0.005, 1.829, 20.295], [9.02, 3.378, 11.508], [8.091, 7.668, 15.61]]}, "structure_after_r2SCAN": {"cell_angstrom": [10.5, 10.5, 29.0], "elements": "O O O O Si O Si O O O O O Si O O Si Si Si O Si Si O O O Si O Si O O Si O O O Si O O O O O Si Si O O Si O O O O O Si Si O O O O O O Si Si O Si O O O Si Si O O Si O O Si O O Hf Hf O O O O O O O O O Hf Hf O Hf O Hf Hf Hf Hf O O Hf O Hf O O O O O O O O Hf Hf O Hf Hf Hf O O O Hf O O O O O O Hf O Hf O O O O O O Hf Hf O O O Hf O O O O Hf Hf Sc O O Sn O O O Sc O Sn Sn Sn O O O O O Sn O O O O Sn", "tags": "10110000110111101011100100001110110111110001000101110100000011100101001011211212112221121211122221221211121222221122222121121111121221211112221211111111111111111111111", "positions_angstrom": [[10.304, 0.731, 15.945], [8.443, 6.073, 7.697], [8.182, 1.0, 19.01], [5.713, 10.318, 11.875], [9.724, 2.888, 8.178], [2.887, 0.908, 7.882], [4.263, 3.494, 6.85], [10.034, 6.24, 5.687], [0.894, 9.197, 9.947], [4.505, 8.743, 16.379], [4.219, 4.968, 6.184], [9.936, 6.501, 10.118], [3.509, 1.795, 9.144], [4.836, 5.717, 10.196], [8.53, 4.622, 13.6], [7.697, 0.242, 5.708], [9.772, 3.964, 12.797], [8.454, 5.959, 6.064], [7.453, 1.469, 11.006], [0.69, 6.247, 11.101], [6.33, 5.864, 10.874], [3.634, 6.554, 8.045], [2.22, 6.694, 5.881], [10.144, 0.889, 11.599], [1.938, 1.7, 6.796], [7.77, 4.581, 5.473], [6.352, 8.117, 5.967], [4.83, 7.526, 5.823], [6.532, 7.445, 11.156], [6.172, 0.614, 10.551], [7.566, 5.315, 9.941], [3.028, 2.708, 6.094], [8.908, 8.83, 8.9], [8.957, 5.575, 9.151], [8.655, 2.882, 6.991], [9.305, 1.817, 9.291], [3.716, 8.159, 10.051], [1.476, 7.398, 14.678], [2.311, 1.727, 10.248], [9.022, 1.836, 10.87], [7.491, 9.409, 8.351], [9.236, 10.458, 5.264], [0.541, 7.594, 7.782], [0.496, 8.174, 13.649], [6.641, 9.567, 5.235], [3.904, 3.24, 8.443], [10.012, 4.357, 8.813], [6.597, 9.894, 9.577], [6.643, 8.289, 7.55], [3.572, 6.591, 9.648], [6.936, 5.006, 13.744], [3.14, 10.346, 12.137], [7.672, 0.173, 7.342], [9.45, 7.971, 13.935], [0.144, 10.117, 7.549], [0.609, 8.67, 5.38], [5.844, 3.1, 6.679], [0.024, 8.908, 8.63], [0.727, 7.261, 6.181], [7.322, 1.73, 5.156], [9.557, 8.72, 18.596], [0.402, 5.037, 12.182], [2.159, 6.044, 10.382], [1.306, 0.767, 5.624], [0.179, 10.134, 5.919], [3.828, 0.656, 13.429], [0.671, 2.4, 7.597], [2.701, 1.873, 19.315], [3.73, 6.478, 6.448], [7.495, 7.1, 5.421], [4.925, 1.324, 9.803], [7.357, 3.101, 6.062], [7.443, 1.126, 16.2], [4.799, 1.646, 16.22], [7.897, 6.728, 23.325], [1.266, 3.252, 19.669], [10.711, 5.007, 20.041], [9.045, 1.479, 23.753], [10.44, 10.122, 18.468], [9.371, 3.23, 21.94], [5.697, -0.235, 18.011], [3.071, 6.783, 17.904], [3.794, 4.975, 23.751], [1.397, 3.226, 21.747], [1.358, 8.478, 23.706], [1.644, -0.058, 19.56], [9.229, 1.54, 17.454], [9.046, 8.477, 23.753], [3.841, 3.458, 14.521], [6.645, 3.231, 21.74], [2.705, 6.091, 13.334], [4.407, 1.502, 18.358], [4.164, 8.529, 18.348], [7.897, 3.229, 23.327], [3.8, 8.482, 23.75], [6.604, 8.48, 23.694], [5.236, 8.481, 22.22], [10.612, 3.048, 17.999], [10.488, 8.479, 22.231], [3.799, 1.479, 23.749], [6.017, 4.0, 14.689], [4.116, 3.229, 21.932], [6.922, 8.823, 15.313], [6.808, 6.491, 14.399], [5.475, 8.531, 20.02], [4.121, 6.729, 21.94], [8.855, 5.709, 16.137], [5.236, 1.481, 22.22], [7.9, -0.273, 23.326], [1.355, 1.48, 23.708], [10.488, 1.48, 22.232], [2.65, 3.227, 23.33], [6.836, -0.166, 19.701], [3.812, 6.294, 15.05], [9.369, 6.732, 21.935], [6.6, 4.98, 23.697], [2.65, 6.729, 23.331], [6.647, 6.727, 21.738], [1.399, 6.732, 21.746], [1.902, 4.659, 14.643], [4.12, -0.269, 21.933], [0.756, 5.917, 17.613], [8.254, 5.747, 19.026], [2.654, -0.272, 23.332], [10.474, 7.916, 19.69], [6.771, 6.781, 19.654], [4.66, 10.019, 14.238], [3.127, -0.192, 18.145], [3.503, 4.224, 16.638], [1.352, 4.983, 23.698], [8.059, 8.674, 19.318], [9.042, 4.981, 23.75], [5.233, 4.978, 22.222], [4.454, 5.03, 18.404], [6.604, 1.482, 23.694], [5.461, 5.26, 20.114], [2.742, 4.784, 19.484], [9.455, 4.878, 17.807], [2.528, 8.471, 19.72], [9.372, -0.271, 21.94], [1.398, -0.272, 21.751], [6.647, -0.272, 21.74], [1.579, 6.593, 19.524], [10.484, 4.982, 22.226], [5.103, 7.785, 14.76], [4.658, 2.013, 13.316], [2.516, 1.435, 14.229], [1.449, 0.154, 11.128], [9.329, 8.274, 17.076], [10.459, 2.83, 13.696], [8.289, 3.316, 17.179], [6.526, 2.93, 16.406], [6.364, 4.998, 12.23], [4.954, 8.587, 11.488], [5.831, -0.12, 15.949], [2.217, 5.809, 16.266], [0.796, 9.778, 13.297], [5.61, 6.72, 18.006], [5.45, 3.293, 18.107], [4.128, 7.547, 12.91], [1.026, 7.437, 12.207], [0.564, 1.067, 14.266], [5.356, 1.232, 20.077], [3.704, 4.507, 12.892], [0.367, 1.48, 20.191], [9.166, 3.324, 11.444], [8.366, 7.476, 15.518]]}, "run_times": ["melt and quench of 2 cells with the learned potential PET-MAD, 64 runs (167 atoms): 2,119 to 5,516 s each on 4 vCPUs (AMD EPYC, Intel Xeon).", "r²SCAN relaxation, 127 runs (167 atoms): 116 to 1,240 s each on 16 vCPUs (AMD EPYC, Intel Xeon).", "HSE06 single point, 4 runs (167 atoms): 439 to 842 s each on 16 vCPUs (AMD EPYC, Intel Xeon)."]}